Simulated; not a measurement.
{"defect": "a vacancy of Ga", "place": "1.0 Å into the GaN from interface 1, the Ga face, (0001), of GaN under Al₀.₂₅Ga₀.₇₅N", "stack": "Al₀.₂₅Ga₀.₇₅N on GaN(0001)", "series": ["the Ga vacancy in a stack of Al₀.₂₅Ga₀.₇₅N on GaN(0001), by its depth at interface 1, the Ga face, (0001), of GaN under Al₀.₂₅Ga₀.₇₅N"], "model": "The clean cell has 320 atoms and is 12.7 × 11.0 Å in the plane. It repeats 13 Å of GaN and 13 Å of Al₀.₂₅Ga₀.₇₅N, with no vacuum. The cell is a coherent (0001) superlattice of 13 Å of GaN and 13 Å of Al₀.₂₅Ga₀.₇₅N, with GaN's r²SCAN lattice constant in the plane (a = 3.184 Å). The Al₀.₂₅Ga₀.₇₅N is stretched by 0.7%. An alloy is ordered, so that each site's four neighbours have their sublattice's mean composition, and its band edges differ somewhat from a random one's. The stack has no carriers to screen its interfaces' polarisation charges, so each layer has a field, and there is no electron gas. It was built from the ideal lattices, and r²SCAN relaxed its atoms and its period.", "method": "Plane-wave PAW DFT in our DFT code, with waves that fade out about a cutoff of 510 eV and end at 561, the one k-point (¼, ¼, ¼) and 0.01 eV of Gaussian smearing. The meta-GGA r²SCAN and the screened hybrid HSE06 each relaxed all the atoms, at a fixed lattice. The learned potential PET-MAD, which knows no charge, relaxed 86 starts near this site and proposed 32 forms. Rough neutral single points, and then the relaxed states' orbitals, suggested which charges could be stable with the Fermi level between about -0.2 and 3.5 eV on HSE06's scale below. No charge past ±4 was tried, nor past ±2 in a cell that differs from the clean one only by an O atom or an added H. r²SCAN relaxed the likeliest forms, and some that were built by rule, with the charge +4, +3, +2, +1, 0, −1, −2 or −3. In each charge that it held, it also relaxed any new form among the lowest two that another learned potential found from those forms and 32 or more distortions. That search had two rounds, whose starts and forms are counted together, repeats included. The second had more and other distortions, and handed up to twice as many forms to r²SCAN. HSE06 relaxed the lowest of them and further starts, with the charge +3, +2, +1, 0, −1, −2 or −3. Each charge's lowest state was then solved again, in every functional, with a free spin and a search for lower electronic states. A charge counts only if it stays at the defect. Its periodic images are removed by this study's own solution of Komsa and Pasquarello's model, with a Gaussian charge and a fitted dipole between layers of calculated permittivity, lined up at the far atoms. As a check, HSE06 relaxed each state again in a cell of twice the area, without that search. A layer's band edges are calculated apart, in the same functional on a k-mesh, and lined up by the potential at its inner atoms. They are the bulk material's, and lack a thin layer's confinement, though a monolayer's are those of the lone sheet. A crystal's have r²SCAN's shift from spin–orbit coupling, which nothing else has, and a glass's lie in the tails of its bands. No energy has vibrations or temperature.", "known_errors": "Against 10 measured levels of dangling bonds at Si and SiC under SiO₂, HSE06 was 0.58 eV off on average (28% of the gap). That failed our check, as it did no better between like cases than predicting no change. On Si its +1/0 levels were on average 0.31 eV too low (28%), and its 0/−1 levels 0.13 eV too high (12%). On SiC those of a C adatom over a second-layer C, which may not be the measured centre, were 2.01 eV too high (62%). Against 46 measured levels of main-group defects in bulk crystals, placed in the middle of such stacks' channels, HSE06 gave a value for 43, and was 0.13 eV off on average (7% of the gap). That missed our marks, but beat predicting no change between like cases. Against 24 measured levels of transition metals placed likewise, HSE06 was 0.18 eV off on average (13% of the gap). That passed our check. Against 7 measured valence offsets of heterojunctions, HSE06 was 0.12 eV off on average (23% of their size). That missed our marks, but beat predicting no change between like cases. HSE06's isotropic hyperfine couplings were a median of 22% from 9 measured ones. That missed our marks, but beat predicting no change between like cases. A 4×4 k-mesh moved r²SCAN's formation energies of seven defects by up to 0.03 eV (about 1%) in a stack on Si that is 12 Å wide, and a Si vacancy's by 0.18 eV (about 5%) in one of 11 Å. The search for forms had one round unless the method says two, and it can miss a lower one, above all in a glass. After one round, a harder search put some charge over 0.1 eV lower in r²SCAN in 18 of 70 random defects, by 0.55 eV on average (19% of those formation energies) and up to 1.3. After two, a third round did so in 8 of 50 others, by 0.47 eV on average (23% of those formation energies) and up to 1.0. A state with fewer than two unpaired electrons had our DFT code's light search for lower electronic states, and its standard one lowered none of 180 such states. In 139 defects, VASP's r²SCAN levels on the same structures differed by 0.02 eV on average (0.8% of the first layer's HSE06 gap).", "notes": ["In HSE06's charge +3 and +2 a neighbouring N has moved into the vacant site and left its own, which makes another defect. So a level between such a charge and another joins two different defects.", "HSE06's charge +1 has opposed spins, and is a broken-symmetry state."], "conventions": "Edges, levels and orbitals count from each functional's own valence edge of GaN, where that layer comes nearest to the defect. A formation energy has the Fermi level there, and exchanges atoms with α-Ga. A solid element has its r²SCAN structure, a dense k-mesh, and no spin unless it's Cr, Mn, Fe, Co or Ni. A hybrid's energy for a metal is a doubtful zero, as the program often warned there of an unstable state, and its search lowered Co and Ni by 0.1 to 0.3 eV an atom. Atoms keep their numbers in the clean stack. The near atoms' places count from the defect's centre, with z across the layers. Each is at its periodic image nearest that, so a bond may cross the cell's edge. An IAO charge is an atom's charge in our DFT code's intrinsic atomic orbitals. A distortion includes any shift of whole layers against each other, which so small a cell can exaggerate.", "the_site_in_the_clean_stack_in_HSE06": {"atoms": [{"atom": "Ga149", "bonds_angstrom": ["N 1.945", "N 1.945", "N 1.946", "N 1.961"], "bond_angles_degrees": [108.4, 109.6, 109.6, 109.6, 109.8, 109.8], "iao_charge": 0.85}], "distances_between_its_neighbours_angstrom": [3.17, 3.18, 3.18, 3.18, 3.19, 3.19]}, "band_edges_eV": {"HSE06": {"GaN": {"valence": 0.0, "conduction": 3.21}, "Al₀.₂₅Ga₀.₇₅N": {"valence": -0.22, "conduction": 3.49}}, "HISS": {"GaN": {"valence": 0.0, "conduction": 4.06}, "Al₀.₂₅Ga₀.₇₅N": {"valence": -0.25, "conduction": 4.35}}, "TASK": {"GaN": {"valence": 0.0, "conduction": 3.11}, "Al₀.₂₅Ga₀.₇₅N": {"valence": -0.23, "conduction": 3.44}}, "r²SCAN": {"GaN": {"valence": 0.0, "conduction": 2.36}, "Al₀.₂₅Ga₀.₇₅N": {"valence": -0.22, "conduction": 2.68}}, "G₀W₀ from HSE06, in the bulk crystal, on HSE06's scale, with no like correction to the defect's levels": {"known_error": "G₀W₀'s edges aren't shown to be better than the hybrids'. It has no vertex terms or vibrations, its gap of Si is 1.41 eV, or 26% over the 1.12 measured at room temperature, and a start from r²SCAN made seven crystals' gaps 6 to 15% narrower.", "GaN": {"valence": -0.8, "conduction": 3.11}, "Al₀.₂₅Ga₀.₇₅N": {"valence": -1.05, "conduction": 3.43}}}, "lowest held charges as the Fermi level rises through the gap of GaN": {"HSE06": ["+3", "0", "−1", "−2", "−3"], "HISS": ["+3", "+1", "0", "−1", "−2", "−3"], "TASK": ["+3", "+1", "0", "−1", "−2", "−3"], "r²SCAN": ["+3", "0", "−1", "−2", "−3"]}, "charge_transition_levels": [{"charges": "+3/+2", "eV": {"HSE06": 0.93, "HISS": 1.41, "TASK": 0.48, "r²SCAN": 0.34}, "against GaN": {"in the gap": ["HSE06", "HISS", "TASK", "r²SCAN"]}, "in_HSE06": {"both_charges_can_be_the_lowest": false, "mass_weighted_distortion_angstrom_root_u": 13.2, "note": "The two charges differ in their bonds, so the distortion and any relaxation energy include that rebonding, which may have a barrier.", "from the edges of GaN, eV": {"over_valence": 0.93, "under_conduction": 2.28}, "from the edges of Al₀.₂₅Ga₀.₇₅N, eV": {"over_valence": 1.15, "under_conduction": 2.56}, "at the fixed atoms of charge +3": {"vertical_level_eV": 2.13, "relaxation_energy_eV": 1.2}, "at the fixed atoms of charge +2": {"vertical_level_eV": -0.23, "relaxation_energy_eV": 1.16}, "eV in a cell of twice the area": 0.83}}, {"charges": "+3/0", "eV": {"HSE06": 0.83, "HISS": 1.0, "TASK": 0.03, "r²SCAN": 0.08}, "against GaN": {"in the gap": ["HSE06", "HISS", "TASK", "r²SCAN"]}, "in_HSE06": {"both_charges_can_be_the_lowest": true, "mass_weighted_distortion_angstrom_root_u": 11.7, "note": "The two charges differ in their bonds, so the distortion and any relaxation energy include that rebonding, which may have a barrier.", "from the edges of GaN, eV": {"over_valence": 0.83, "under_conduction": 2.38}, "from the edges of Al₀.₂₅Ga₀.₇₅N, eV": {"over_valence": 1.06, "under_conduction": 2.66}, "eV in a cell of twice the area": 0.81}}, {"charges": "+2/+1", "eV": {"HSE06": 0.87, "HISS": 0.25, "TASK": -0.42, "r²SCAN": -0.14}, "against GaN": {"in the gap": ["HSE06", "HISS"], "under the valence edge": ["TASK", "r²SCAN"]}, "in_HSE06": {"both_charges_can_be_the_lowest": false, "mass_weighted_distortion_angstrom_root_u": 11.8, "note": "The two charges differ in their bonds, so the distortion and any relaxation energy include that rebonding, which may have a barrier.", "from the edges of GaN, eV": {"over_valence": 0.87, "under_conduction": 2.34}, "from the edges of Al₀.₂₅Ga₀.₇₅N, eV": {"over_valence": 1.09, "under_conduction": 2.62}, "at the fixed atoms of charge +2": {"vertical_level_eV": 2.02, "relaxation_energy_eV": 1.15}, "eV in a cell of twice the area": 0.9}}, {"charges": "+1/0", "eV": {"HSE06": 0.7, "HISS": 1.33, "TASK": 0.04, "r²SCAN": 0.04}, "against GaN": {"in the gap": ["HSE06", "HISS", "TASK", "r²SCAN"]}, "in_HSE06": {"both_charges_can_be_the_lowest": false, "mass_weighted_distortion_angstrom_root_u": 1.6, "from the edges of GaN, eV": {"over_valence": 0.7, "under_conduction": 2.51}, "from the edges of Al₀.₂₅Ga₀.₇₅N, eV": {"over_valence": 0.92, "under_conduction": 2.79}, "at the fixed atoms of charge +1": {"vertical_level_eV": 1.06, "relaxation_energy_eV": 0.36}, "at the fixed atoms of charge 0": {"vertical_level_eV": 0.29, "relaxation_energy_eV": 0.41}, "eV in a cell of twice the area": 0.7}}, {"charges": "0/−1", "eV": {"HSE06": 1.38, "HISS": 1.73, "TASK": 0.88, "r²SCAN": 0.94}, "against GaN": {"in the gap": ["HSE06", "HISS", "TASK", "r²SCAN"]}, "in_HSE06": {"both_charges_can_be_the_lowest": true, "mass_weighted_distortion_angstrom_root_u": 1.7, "from the edges of GaN, eV": {"over_valence": 1.38, "under_conduction": 1.83}, "from the edges of Al₀.₂₅Ga₀.₇₅N, eV": {"over_valence": 1.6, "under_conduction": 2.11}, "at the fixed atoms of charge 0": {"vertical_level_eV": 1.85, "relaxation_energy_eV": 0.47}, "at the fixed atoms of charge −1": {"vertical_level_eV": 0.89, "relaxation_energy_eV": 0.49}, "eV in a cell of twice the area": 1.41}}, {"charges": "−1/−2", "eV": {"HSE06": 1.81, "HISS": 2.28, "TASK": 1.31, "r²SCAN": 1.33}, "against GaN": {"in the gap": ["HSE06", "HISS", "TASK", "r²SCAN"]}, "in_HSE06": {"both_charges_can_be_the_lowest": true, "mass_weighted_distortion_angstrom_root_u": 1.8, "from the edges of GaN, eV": {"over_valence": 1.81, "under_conduction": 1.4}, "from the edges of Al₀.₂₅Ga₀.₇₅N, eV": {"over_valence": 2.04, "under_conduction": 1.68}, "at the fixed atoms of charge −1": {"vertical_level_eV": 2.41, "relaxation_energy_eV": 0.6}, "at the fixed atoms of charge −2": {"vertical_level_eV": 1.28, "relaxation_energy_eV": 0.54}, "eV in a cell of twice the area": 1.83}}, {"charges": "−2/−3", "eV": {"HSE06": 2.21, "HISS": 2.7, "TASK": 1.73, "r²SCAN": 1.74}, "against GaN": {"in the gap": ["HSE06", "HISS", "TASK", "r²SCAN"]}, "in_HSE06": {"both_charges_can_be_the_lowest": true, "mass_weighted_distortion_angstrom_root_u": 1.8, "from the edges of GaN, eV": {"over_valence": 2.21, "under_conduction": 1.0}, "from the edges of Al₀.₂₅Ga₀.₇₅N, eV": {"over_valence": 2.44, "under_conduction": 1.28}, "at the fixed atoms of charge −2": {"vertical_level_eV": 2.91, "relaxation_energy_eV": 0.69}, "at the fixed atoms of charge −3": {"vertical_level_eV": 1.68, "relaxation_energy_eV": 0.53}, "eV in a cell of twice the area": 2.21}}], "U = E(q+1) + E(q−1) − 2E(q), in eV, by q": {"+2": {"HSE06": -0.06, "HISS": -1.15, "TASK": -0.9, "r²SCAN": -0.48}, "+1": {"HSE06": -0.17, "HISS": 1.08, "TASK": 0.47, "r²SCAN": 0.18}, "0": {"HSE06": 0.68, "HISS": 0.4, "TASK": 0.84, "r²SCAN": 0.9}, "−1": {"HSE06": 0.43, "HISS": 0.55, "TASK": 0.42, "r²SCAN": 0.39}, "−2": {"HSE06": 0.4, "HISS": 0.42, "TASK": 0.43, "r²SCAN": 0.41}}, "charge_states": [{"charge": "+3", "formation_energy_eV": {"HSE06": 5.34, "HISS": 5.03, "r²SCAN": 7.19}, "in_HSE06": {"net_spin_moment_mu_B": 0, "atoms": [{"atom": "N137", "bonds_angstrom": {"N129": 1.528, "N143": 1.533, "N165": 1.554}, "bond_angles_degrees": [110.3, 110.8, 111.4], "iao_charge": 0.03, "iao_charge_in_the_clean_stack": -0.85}, {"atom": "N143", "bonds_angstrom": {"N137": 1.533, "Ga147": 2.024, "Ga156": 2.073, "Ga127": 2.099}, "bond_angles_degrees": [97.9, 102.3, 103.3, 116.5, 116.9, 117.2], "iao_charge": -0.55, "iao_charge_in_the_clean_stack": -0.85}, {"atom": "N129", "bonds_angstrom": {"N137": 1.528, "Ga157": 2.017, "Ga153": 2.09, "Ga113": 2.094}, "bond_angles_degrees": [97.8, 102.8, 102.9, 116.4, 116.6, 117.5], "iao_charge": -0.55, "iao_charge_in_the_clean_stack": -0.86}, {"atom": "N165", "bonds_angstrom": {"N137": 1.554, "Al177": 1.995, "Ga191": 2.049, "Ga185": 2.089}, "bond_angles_degrees": [100.7, 102.5, 104.6, 114.6, 115.5, 116.8], "iao_charge": -0.59, "iao_charge_in_the_clean_stack": -0.91}, {"atom": "Ga121", "bonds_angstrom": {"N101": 1.86, "N110": 1.864, "N97": 1.864}, "bond_angles_degrees": [118.8, 118.8, 120.2], "iao_charge": 0.9, "iao_charge_in_the_clean_stack": 0.85}, {"atom": "Ga145", "bonds_angstrom": {"N133": 1.858, "N161": 1.86, "N141": 1.864}, "bond_angles_degrees": [116.1, 118.0, 119.2], "iao_charge": 0.89, "iao_charge_in_the_clean_stack": 0.85}, {"atom": "Ga158", "bonds_angstrom": {"N136": 1.859, "N130": 1.865, "N174": 1.87}, "bond_angles_degrees": [116.8, 117.8, 119.5], "iao_charge": 0.89, "iao_charge_in_the_clean_stack": 0.85}], "distances_across_the_defect_angstrom": {"N137–N129": 1.53, "N137–N143": 1.53, "N137–N165": 1.55, "N143–N129": 2.52, "N129–N165": 2.53, "N143–N165": 2.55}, "new_bonds_angstrom": {"N129–N137": 1.53, "N137–N143": 1.53, "N137–N165": 1.55}, "broken_bonds_angstrom": {"Ga121–N137": 3.76, "N137–Ga145": 3.65, "N137–Ga158": 3.66}, "largest_move_of_a_host_atom_angstrom": {"within 5 Å": 2.12, "beyond": 0.1}, "localised_orbitals": [{"eV": 2.0, "spin": "both", "filling": 0.0, "share_on_the_near_atoms": 0.58, "largest_shares": {"Ga145": 0.18, "Ga158": 0.18, "Ga121": 0.1, "N137": 0.06}}], "included_correction_for_periodic_images_eV": 0.79, "near_atoms_angstrom": {"N137": [0.14, -0.08, 0.06], "N129": [1.36, 0.67, -0.47], "N143": [0.11, -1.52, -0.47], "N165": [0.13, -0.05, 1.62], "Ga185": [-1.53, 0.88, 2.46], "Ga156": [-1.55, -2.65, 0.04], "Ga153": [1.52, 2.69, 0.04], "Ga113": [1.52, 0.89, -2.55], "Ga127": [0.0, -1.76, -2.55], "Al177": [1.65, 0.89, 2.51], "Ga191": [0.05, -1.88, 2.54], "Ga157": [3.17, -0.07, 0.04], "Ga147": [1.66, -2.72, 0.03], "N101": [-0.03, 0.01, -3.25], "Ga145": [-1.61, 3.12, 0.09], "Ga158": [-3.52, -0.16, 0.1], "Ga121": [-1.63, 0.94, -3.08], "N161": [-1.58, 2.74, 1.91], "N136": [-3.17, -1.83, -0.66], "N174": [-3.2, 0.01, 1.94], "N133": [0.0, 3.69, -0.65], "N97": [-1.62, 2.8, -3.23], "N110": [-3.23, 0.0, -3.24], "N130": [-4.81, 0.94, -0.66], "N141": [-3.21, 3.71, -0.66]}}, "change of HSE06's formation energy in a cell of twice the area, eV": 0.07, "higher_forms_without_the_electronic_search": {"r²SCAN": [{"eV_higher": 0.03, "net_spin_moment_mu_B": 0, "new_bonds_angstrom": {"N129–N143": 1.56, "N137–N143": 1.56, "N143–N165": 1.59}, "broken_bonds_angstrom": {"Ga127–N143": 3.7, "N143–Ga147": 3.6, "N143–Ga156": 3.61}}, {"eV_higher": 1.22, "net_spin_moment_mu_B": 0, "new_bonds_angstrom": {"N129–N143": 1.24}, "broken_bonds_angstrom": {"N129–Ga153": 3.37, "N143–Ga156": 3.35}}, {"eV_higher": 2.01, "net_spin_moment_mu_B": 0}]}}, {"charge": "+2", "formation_energy_eV": {"HSE06": 6.27, "HISS": 6.44, "r²SCAN": 7.53}, "in_HSE06": {"net_spin_moment_mu_B": 1, "atoms": [{"atom": "N137", "bonds_angstrom": {"N143": 1.432, "Ga145": 2.053, "Ga121": 2.156, "Ga158": 2.167}, "bond_angles_degrees": [96.1, 101.9, 102.4, 107.8, 122.4, 122.9], "iao_charge": -0.54, "iao_charge_in_the_clean_stack": -0.85}, {"atom": "N143", "bonds_angstrom": {"N165": 1.428, "N137": 1.432, "N129": 1.433}, "bond_angles_degrees": [117.3, 118.6, 118.6], "iao_charge": 0.27, "iao_charge_in_the_clean_stack": -0.85}, {"atom": "N129", "bonds_angstrom": {"N143": 1.433, "Ga153": 2.051, "Ga113": 2.148, "Ga157": 2.168}, "bond_angles_degrees": [96.2, 102.4, 102.7, 107.7, 122.1, 122.7], "iao_charge": -0.54, "iao_charge_in_the_clean_stack": -0.86}, {"atom": "N165", "bonds_angstrom": {"N143": 1.428, "Al177": 2.007, "Ga185": 2.068, "Ga191": 2.287}, "bond_angles_degrees": [98.0, 99.9, 106.3, 112.6, 114.0, 123.7], "iao_charge": -0.57, "iao_charge_in_the_clean_stack": -0.91}, {"atom": "Ga127", "bonds_angstrom": {"N108": 1.929, "N99": 1.929, "N101": 1.944}, "bond_angles_degrees": [107.6, 107.7, 111.3], "iao_charge": 0.69, "iao_charge_in_the_clean_stack": 0.85}, {"atom": "Ga147", "bonds_angstrom": {"N139": 1.938, "N135": 1.951, "N163": 1.959}, "bond_angles_degrees": [103.5, 108.2, 109.0], "iao_charge": 0.65, "iao_charge_in_the_clean_stack": 0.85}, {"atom": "Ga156", "bonds_angstrom": {"N132": 1.937, "N136": 1.949, "N172": 1.973}, "bond_angles_degrees": [104.4, 107.8, 109.0], "iao_charge": 0.65, "iao_charge_in_the_clean_stack": 0.85}], "distances_across_the_defect_angstrom": {"N143–N165": 1.43, "N137–N143": 1.43, "N143–N129": 1.43, "N129–N165": 2.44, "N137–N165": 2.46, "N137–N129": 2.46}, "new_bonds_angstrom": {"N129–N143": 1.43, "N137–N143": 1.43, "N143–N165": 1.43}, "broken_bonds_angstrom": {"Ga127–N143": 3.63, "N143–Ga147": 3.57, "N143–Ga156": 3.58}, "largest_move_of_a_host_atom_angstrom": {"within 5 Å": 2.45, "beyond": 0.05}, "hirshfeld_spins": {"N143": 0.43, "N165": 0.11, "N137": 0.1, "N129": 0.1}, "hyperfine_couplings_MHz": [{"atom": "N143", "isotope": "N-14", "isotropic": 68.1, "principal_values": [37.0, 37.0, 130.3]}, {"atom": "Ga153", "isotope": "Ga-69", "isotropic": 80.3, "principal_values": [67.5, 68.6, 104.8]}, {"atom": "Ga145", "isotope": "Ga-69", "isotropic": 79.3, "principal_values": [66.5, 67.6, 103.7]}, {"atom": "N137", "isotope": "N-14", "isotropic": 5.9, "principal_values": [-0.3, 0.4, 17.4]}], "localised_orbitals": [{"eV": -0.09, "spin": "up", "filling": 1.0, "share_on_the_near_atoms": 0.6, "largest_shares": {"N143": 0.16, "N165": 0.07, "N137": 0.07, "N129": 0.07}}, {"eV": 1.86, "spin": "down", "filling": 0.0, "share_on_the_near_atoms": 0.81, "largest_shares": {"N143": 0.36, "N165": 0.1, "N137": 0.09, "N129": 0.09}}], "included_correction_for_periodic_images_eV": 0.38, "near_atoms_angstrom": {"N143": [0.0, 0.47, 0.16], "N137": [-1.23, 0.87, -0.44], "N129": [1.23, 0.87, -0.45], "N165": [0.03, 0.23, 1.57], "Ga121": [-1.52, 0.86, -2.58], "Ga191": [0.0, -1.86, 2.5], "Ga113": [1.52, 0.87, -2.58], "Ga157": [3.13, -0.05, 0.04], "Ga158": [-3.13, -0.05, 0.04], "Ga147": [1.49, -2.77, -0.1], "Al177": [1.63, 1.0, 2.51], "Ga156": [-1.5, -2.77, -0.08], "Ga185": [-1.63, 1.0, 2.54], "N101": [0.0, -0.11, -3.19], "Ga127": [0.0, -1.95, -2.55], "Ga145": [-1.56, 2.84, 0.03], "Ga153": [1.56, 2.84, 0.04], "N163": [1.57, -2.72, 1.86], "N136": [-3.11, -1.84, -0.65], "N135": [3.12, -1.84, -0.65], "N172": [-1.58, -2.76, 1.89], "N108": [-1.59, -2.8, -3.22], "N99": [1.59, -2.8, -3.22], "N139": [1.59, -4.62, -0.66], "N132": [-1.6, -4.62, -0.66]}}, "change of HSE06's formation energy in a cell of twice the area, eV": -0.03, "higher_forms_without_the_electronic_search": {"r²SCAN": [{"eV_higher": 0.09, "net_spin_moment_mu_B": 1, "new_bonds_angstrom": {"N129–N137": 1.54, "N137–N143": 1.55, "N137–N165": 1.58}, "broken_bonds_angstrom": {"Ga121–N137": 3.5, "N137–Ga145": 3.45, "N137–Ga158": 3.44}}, {"eV_higher": 0.41, "net_spin_moment_mu_B": 1, "new_bonds_angstrom": {"N129–N143": 1.24}, "broken_bonds_angstrom": {"N129–Ga153": 3.37, "N143–Ga156": 3.35}}]}}, {"charge": "+1", "formation_energy_eV": {"HSE06": 7.14, "HISS": 6.69, "r²SCAN": 7.38}, "in_HSE06": {"net_spin_moment_mu_B": 0, "atoms": [{"atom": "N137", "bonds_angstrom": {"Ga145": 1.934, "Ga158": 1.935, "Ga121": 1.949}, "bond_angles_degrees": [114.8, 115.3, 116.2], "iao_charge": -0.58, "iao_charge_in_the_clean_stack": -0.85}, {"atom": "N143", "bonds_angstrom": {"Ga156": 1.934, "Ga147": 1.934, "Ga127": 1.951}, "bond_angles_degrees": [114.8, 115.3, 116.4], "iao_charge": -0.58, "iao_charge_in_the_clean_stack": -0.85}, {"atom": "N129", "bonds_angstrom": {"Ga153": 1.935, "Ga157": 1.935, "Ga113": 1.95}, "bond_angles_degrees": [115.3, 115.3, 115.9], "iao_charge": -0.58, "iao_charge_in_the_clean_stack": -0.86}, {"atom": "N165", "bonds_angstrom": {"Al177": 1.905, "Ga191": 1.95, "Ga185": 1.951}, "bond_angles_degrees": [114.4, 117.0, 117.2], "iao_charge": -0.63, "iao_charge_in_the_clean_stack": -0.91}], "distances_across_the_defect_angstrom": {"N129–N165": 3.57, "N137–N143": 3.59, "N137–N129": 3.6, "N143–N129": 3.6, "N143–N165": 3.61, "N137–N165": 3.61}, "largest_move_of_a_host_atom_angstrom": {"within 5 Å": 0.26, "beyond": 0.03}, "hirshfeld_spins": {"N143": 0.76, "N129": 0.76, "N137": -0.76, "N165": -0.74}, "localised_orbitals": [{"eV": 1.27, "spin": "up", "filling": 0.0, "share_on_the_near_atoms": 0.8, "largest_shares": {"N165": 0.41, "N137": 0.28}}, {"eV": 1.31, "spin": "down", "filling": 0.0, "share_on_the_near_atoms": 0.82, "largest_shares": {"N143": 0.35, "N129": 0.34}}, {"eV": 1.74, "spin": "up", "filling": 0.0, "share_on_the_near_atoms": 0.82, "largest_shares": {"N137": 0.43, "N165": 0.3}}], "included_correction_for_periodic_images_eV": 0.1, "near_atoms_angstrom": {"N129": [1.79, 1.04, -0.72], "N143": [-0.01, -2.08, -0.72], "N137": [-1.8, 1.04, -0.73], "N165": [0.03, 0.02, 2.21], "Ga185": [-1.64, 0.95, 2.6], "Al177": [1.65, 0.95, 2.59], "Ga191": [0.0, -1.89, 2.6], "Ga157": [3.22, -0.03, 0.02], "Ga147": [1.64, -2.78, 0.01], "N101": [0.0, 0.0, -3.23], "Ga153": [1.59, 2.81, 0.02], "Ga145": [-1.59, 2.81, 0.01], "Ga158": [-3.23, -0.03, 0.02], "Ga156": [-1.65, -2.78, 0.02], "Ga113": [1.59, 0.92, -2.66], "Ga127": [0.0, -1.84, -2.66], "Ga121": [-1.6, 0.92, -2.66]}}, "change of HSE06's formation energy in a cell of twice the area, eV": 0.0, "higher_forms_without_the_electronic_search": {"HSE06": [{"eV_higher": 0.06, "net_spin_moment_mu_B": 4}], "r²SCAN": [{"eV_higher": 0.08, "net_spin_moment_mu_B": 4}, {"eV_higher": 0.55, "net_spin_moment_mu_B": 0, "new_bonds_angstrom": {"N129–N137": 1.55, "N137–N143": 1.56, "N137–N165": 1.59}, "broken_bonds_angstrom": {"Ga121–N137": 3.36, "N137–Ga145": 3.34, "N137–Ga158": 3.33}}, {"eV_higher": 0.61, "net_spin_moment_mu_B": 0, "new_bonds_angstrom": {"N129–N143": 1.56, "N137–N143": 1.56, "N143–N165": 1.59}, "broken_bonds_angstrom": {"Ga127–N143": 3.35, "N143–Ga147": 3.31, "N143–Ga156": 3.32}}, {"eV_higher": 0.83, "net_spin_moment_mu_B": 0, "new_bonds_angstrom": {"N129–N143": 1.24}, "broken_bonds_angstrom": {"N129–Ga153": 3.36, "N143–Ga156": 3.34}}, {"eV_higher": 0.91, "net_spin_moment_mu_B": 2, "new_bonds_angstrom": {"N129–N137": 1.43, "N137–N143": 1.43}, "broken_bonds_angstrom": {"Ga121–N137": 3.42, "N137–Ga145": 3.59, "N137–Ga158": 3.57}}, {"eV_higher": 1.29, "net_spin_moment_mu_B": 0}, {"eV_higher": 2.29, "net_spin_moment_mu_B": 0, "new_bonds_angstrom": {"N130–N137": 1.68}, "broken_bonds_angstrom": {"N130–Ga150": 2.98}}]}}, {"charge": "0", "formation_energy_eV": {"HSE06": 7.83, "HISS": 8.02, "r²SCAN": 7.42}, "in_HSE06": {"net_spin_moment_mu_B": 3, "atoms": [{"atom": "N137", "bonds_angstrom": {"Ga145": 1.921, "Ga158": 1.922, "Ga121": 1.933}, "bond_angles_degrees": [114.6, 115.1, 115.7], "iao_charge": -0.62, "iao_charge_in_the_clean_stack": -0.85}, {"atom": "N143", "bonds_angstrom": {"Ga147": 1.921, "Ga156": 1.922, "Ga127": 1.933}, "bond_angles_degrees": [114.6, 115.1, 115.8], "iao_charge": -0.62, "iao_charge_in_the_clean_stack": -0.85}, {"atom": "N129", "bonds_angstrom": {"Ga157": 1.921, "Ga153": 1.921, "Ga113": 1.932}, "bond_angles_degrees": [115.0, 115.0, 115.4], "iao_charge": -0.62, "iao_charge_in_the_clean_stack": -0.86}, {"atom": "N165", "bonds_angstrom": {"Al177": 1.857, "Ga185": 1.903, "Ga191": 1.903}, "bond_angles_degrees": [112.3, 114.9, 114.9], "iao_charge": -0.84, "iao_charge_in_the_clean_stack": -0.91}], "distances_across_the_defect_angstrom": {"N129–N165": 3.44, "N137–N165": 3.48, "N143–N165": 3.48, "N137–N129": 3.55, "N137–N143": 3.55, "N143–N129": 3.55}, "largest_move_of_a_host_atom_angstrom": {"within 5 Å": 0.23, "beyond": 0.02}, "hirshfeld_spins": {"N143": 0.69, "N137": 0.68, "N129": 0.68, "N165": 0.36}, "hyperfine_couplings_MHz": [{"atom": "N143", "isotope": "N-14", "isotropic": 12.5, "principal_values": [0.5, 0.6, 36.3]}, {"atom": "N137", "isotope": "N-14", "isotropic": 12.5, "principal_values": [0.6, 0.6, 36.3]}, {"atom": "N129", "isotope": "N-14", "isotropic": 12.6, "principal_values": [0.8, 0.9, 36.2]}, {"atom": "N165", "isotope": "N-14", "isotropic": 11.0, "principal_values": [4.6, 4.7, 23.7]}], "localised_orbitals": [{"eV": 0.42, "spin": "down", "filling": 1.0, "share_on_the_near_atoms": 0.76, "largest_shares": {"N165": 0.38, "N129": 0.1, "N137": 0.1, "N143": 0.09}}, {"eV": 1.67, "spin": "down", "filling": 0.0, "share_on_the_near_atoms": 0.83, "largest_shares": {"N165": 0.31, "N137": 0.15, "N143": 0.14, "N129": 0.13}}, {"eV": 1.99, "spin": "down", "filling": 0.0, "share_on_the_near_atoms": 0.83, "largest_shares": {"N143": 0.29, "N129": 0.28, "N137": 0.16}}, {"eV": 2.07, "spin": "down", "filling": 0.0, "share_on_the_near_atoms": 0.83, "largest_shares": {"N137": 0.31, "N129": 0.21, "N143": 0.2}}], "included_correction_for_periodic_images_eV": 0.0, "near_atoms_angstrom": {"N165": [0.03, 0.02, 2.09], "N129": [1.77, 1.02, -0.71], "N143": [0.0, -2.05, -0.71], "N137": [-1.78, 1.02, -0.71], "Ga191": [0.0, -1.82, 2.56], "Ga185": [-1.58, 0.91, 2.56], "Al177": [1.59, 0.92, 2.55], "Ga157": [3.2, -0.03, 0.03], "Ga113": [1.58, 0.92, -2.63], "Ga153": [1.58, 2.79, 0.03], "Ga147": [1.63, -2.76, 0.02], "Ga127": [0.0, -1.83, -2.63], "Ga121": [-1.59, 0.92, -2.63], "Ga145": [-1.58, 2.79, 0.02], "Ga156": [-1.63, -2.76, 0.03], "Ga158": [-3.21, -0.03, 0.03], "N101": [0.0, 0.0, -3.24]}}, "change of HSE06's formation energy in a cell of twice the area, eV": 0.0, "higher_forms_without_the_electronic_search": {"HSE06": [{"eV_higher": 0.11, "net_spin_moment_mu_B": 1}], "r²SCAN": [{"eV_higher": 0.16, "net_spin_moment_mu_B": 1}]}}, {"charge": "−1", "formation_energy_eV": {"HSE06": 9.21, "HISS": 9.75, "r²SCAN": 8.36}, "in_HSE06": {"net_spin_moment_mu_B": 2, "atoms": [{"atom": "N137", "bonds_angstrom": {"Ga158": 1.924, "Ga145": 1.924, "Ga121": 1.931}, "bond_angles_degrees": [115.8, 116.0, 116.5], "iao_charge": -0.58, "iao_charge_in_the_clean_stack": -0.85}, {"atom": "N143", "bonds_angstrom": {"Ga127": 1.859, "Ga147": 1.863, "Ga156": 1.864}, "bond_angles_degrees": [112.5, 112.6, 112.9], "iao_charge": -0.9, "iao_charge_in_the_clean_stack": -0.85}, {"atom": "N129", "bonds_angstrom": {"Ga157": 1.923, "Ga153": 1.924, "Ga113": 1.931}, "bond_angles_degrees": [115.9, 116.1, 116.6], "iao_charge": -0.58, "iao_charge_in_the_clean_stack": -0.86}, {"atom": "N165", "bonds_angstrom": {"Al177": 1.812, "Ga185": 1.861, "Ga191": 1.872}, "bond_angles_degrees": [112.6, 115.4, 116.2], "iao_charge": -0.97, "iao_charge_in_the_clean_stack": -0.91}], "distances_across_the_defect_angstrom": {"N143–N165": 3.45, "N137–N143": 3.49, "N143–N129": 3.5, "N129–N165": 3.5, "N137–N165": 3.54, "N137–N129": 3.61}, "largest_move_of_a_host_atom_angstrom": {"within 5 Å": 0.27, "beyond": 0.06}, "hirshfeld_spins": {"N129": 0.74, "N137": 0.74}, "hyperfine_couplings_MHz": [{"atom": "N129", "isotope": "N-14", "isotropic": 18.8, "principal_values": [-0.6, -0.4, 57.4]}, {"atom": "N137", "isotope": "N-14", "isotropic": 18.7, "principal_values": [-0.6, -0.5, 57.3]}, {"atom": "N143", "isotope": "N-14", "isotropic": 4.1, "principal_values": [2.3, 2.6, 7.4]}, {"atom": "N165", "isotope": "N-14", "isotropic": 3.1, "principal_values": [1.5, 1.8, 6.0]}], "localised_orbitals": [{"eV": 0.45, "spin": "down", "filling": 1.0, "share_on_the_near_atoms": 0.72, "largest_shares": {"N165": 0.29, "N143": 0.24}}, {"eV": 0.47, "spin": "up", "filling": 1.0, "share_on_the_near_atoms": 0.69, "largest_shares": {"N165": 0.32, "N143": 0.25}}, {"eV": 0.84, "spin": "up", "filling": 1.0, "share_on_the_near_atoms": 0.75, "largest_shares": {"N143": 0.35, "N165": 0.31}}, {"eV": 1.07, "spin": "down", "filling": 1.0, "share_on_the_near_atoms": 0.78, "largest_shares": {"N143": 0.35, "N165": 0.32}}, {"eV": 2.23, "spin": "down", "filling": 0.0, "share_on_the_near_atoms": 0.83, "largest_shares": {"N137": 0.32, "N129": 0.31, "N143": 0.05}}, {"eV": 2.54, "spin": "down", "filling": 0.0, "share_on_the_near_atoms": 0.83, "largest_shares": {"N129": 0.36, "N137": 0.36}}], "included_correction_for_periodic_images_eV": 0.09, "near_atoms_angstrom": {"N143": [-0.01, -1.95, -0.69], "N165": [0.03, 0.04, 2.13], "N129": [1.8, 1.04, -0.73], "N137": [-1.81, 1.04, -0.73], "Ga191": [0.0, -1.78, 2.53], "Ga185": [-1.56, 0.9, 2.57], "Ga147": [1.55, -2.73, -0.01], "Ga156": [-1.55, -2.73, 0.0], "Al177": [1.56, 0.91, 2.57], "Ga127": [0.0, -1.85, -2.55], "Ga157": [3.19, -0.04, 0.04], "Ga113": [1.58, 0.9, -2.64], "Ga158": [-3.21, -0.04, 0.03], "Ga153": [1.58, 2.79, 0.04], "Ga121": [-1.59, 0.9, -2.64], "Ga145": [-1.58, 2.8, 0.03], "N101": [0.0, -0.01, -3.24]}}, "change of HSE06's formation energy in a cell of twice the area, eV": 0.02, "higher_forms_without_the_electronic_search": {"r²SCAN": [{"eV_higher": 0.63, "net_spin_moment_mu_B": 0}, {"eV_higher": 2.14, "net_spin_moment_mu_B": 0, "new_bonds_angstrom": {"N130–N137": 1.68}, "broken_bonds_angstrom": {"N130–Ga150": 2.96}}, {"eV_higher": 2.32, "net_spin_moment_mu_B": 0, "new_bonds_angstrom": {"N129–Al177": 1.99, "N165–N193": 1.73}, "broken_bonds_angstrom": {"Al177–N193": 2.68}}]}}, {"charge": "−2", "formation_energy_eV": {"HSE06": 11.03, "HISS": 12.04, "r²SCAN": 9.69}, "in_HSE06": {"net_spin_moment_mu_B": 1, "atoms": [{"atom": "N137", "bonds_angstrom": {"Ga158": 1.919, "Ga145": 1.921, "Ga121": 1.927}, "bond_angles_degrees": [115.6, 116.3, 117.2], "iao_charge": -0.57, "iao_charge_in_the_clean_stack": -0.85}, {"atom": "N143", "bonds_angstrom": {"Ga156": 1.847, "Ga127": 1.852, "Ga147": 1.855}, "bond_angles_degrees": [112.5, 114.0, 114.4], "iao_charge": -0.91, "iao_charge_in_the_clean_stack": -0.85}, {"atom": "N129", "bonds_angstrom": {"Ga153": 1.847, "Ga113": 1.851, "Ga157": 1.852}, "bond_angles_degrees": [113.3, 113.9, 114.5], "iao_charge": -0.91, "iao_charge_in_the_clean_stack": -0.86}, {"atom": "N165", "bonds_angstrom": {"Al177": 1.808, "Ga185": 1.847, "Ga191": 1.855}, "bond_angles_degrees": [114.8, 117.0, 117.5], "iao_charge": -0.98, "iao_charge_in_the_clean_stack": -0.91}], "distances_across_the_defect_angstrom": {"N143–N129": 3.46, "N129–N165": 3.5, "N137–N143": 3.52, "N143–N165": 3.52, "N137–N129": 3.53, "N137–N165": 3.6}, "largest_move_of_a_host_atom_angstrom": {"within 5 Å": 0.27, "beyond": 0.09}, "hirshfeld_spins": {"N137": 0.74}, "hyperfine_couplings_MHz": [{"atom": "N137", "isotope": "N-14", "isotropic": 38.2, "principal_values": [-0.7, -0.6, 115.8]}, {"atom": "Ga158", "isotope": "Ga-69", "isotropic": -107.9, "principal_values": [-109.2, -108.9, -105.6]}, {"atom": "Ga121", "isotope": "Ga-69", "isotropic": -101.3, "principal_values": [-106.6, -102.9, -94.4]}, {"atom": "Ga145", "isotope": "Ga-69", "isotropic": -104.0, "principal_values": [-105.4, -105.1, -101.6]}], "localised_orbitals": [{"eV": 1.33, "spin": "up", "filling": 1.0, "share_on_the_near_atoms": 0.77, "largest_shares": {"N165": 0.39, "N143": 0.23, "N129": 0.07}}, {"eV": 1.39, "spin": "up", "filling": 1.0, "share_on_the_near_atoms": 0.78, "largest_shares": {"N129": 0.4, "N143": 0.25}}, {"eV": 1.39, "spin": "down", "filling": 1.0, "share_on_the_near_atoms": 0.77, "largest_shares": {"N165": 0.41, "N143": 0.19, "N129": 0.08}}, {"eV": 1.47, "spin": "down", "filling": 1.0, "share_on_the_near_atoms": 0.79, "largest_shares": {"N129": 0.39, "N143": 0.28}}, {"eV": 2.78, "spin": "down", "filling": 0.0, "share_on_the_near_atoms": 0.83, "largest_shares": {"N137": 0.68}}], "included_correction_for_periodic_images_eV": 0.37, "near_atoms_angstrom": {"N143": [-0.02, -1.99, -0.69], "N129": [1.71, 1.01, -0.69], "N165": [0.02, 0.03, 2.2], "N137": [-1.81, 1.04, -0.72], "Ga191": [0.0, -1.8, 2.54], "Ga157": [3.12, 0.02, 0.0], "Ga147": [1.55, -2.71, -0.02], "Al177": [1.56, 0.91, 2.55], "Ga127": [0.0, -1.84, -2.53], "Ga113": [1.59, 0.92, -2.54], "Ga185": [-1.56, 0.9, 2.57], "Ga153": [1.6, 2.72, 0.0], "Ga156": [-1.56, -2.75, 0.0], "Ga121": [-1.57, 0.9, -2.63], "Ga145": [-1.56, 2.79, 0.02], "Ga158": [-3.2, -0.05, 0.03], "N101": [0.01, -0.01, -3.25]}}, "change of HSE06's formation energy in a cell of twice the area, eV": 0.04}, {"charge": "−3", "formation_energy_eV": {"HSE06": 13.24, "HISS": 14.74, "r²SCAN": 11.43}, "in_HSE06": {"net_spin_moment_mu_B": 0, "atoms": [{"atom": "N137", "bonds_angstrom": {"Ga158": 1.841, "Ga145": 1.842, "Ga121": 1.847}, "bond_angles_degrees": [113.7, 114.1, 115.7], "iao_charge": -0.91, "iao_charge_in_the_clean_stack": -0.85}, {"atom": "N143", "bonds_angstrom": {"Ga147": 1.841, "Ga156": 1.842, "Ga127": 1.847}, "bond_angles_degrees": [113.7, 114.1, 115.4], "iao_charge": -0.91, "iao_charge_in_the_clean_stack": -0.85}, {"atom": "N129", "bonds_angstrom": {"Ga157": 1.84, "Ga153": 1.842, "Ga113": 1.846}, "bond_angles_degrees": [114.2, 114.2, 115.3], "iao_charge": -0.91, "iao_charge_in_the_clean_stack": -0.86}, {"atom": "N165", "bonds_angstrom": {"Al177": 1.799, "Ga185": 1.846, "Ga191": 1.847}, "bond_angles_degrees": [116.2, 118.9, 119.1], "iao_charge": -0.99, "iao_charge_in_the_clean_stack": -0.91}], "distances_across_the_defect_angstrom": {"N137–N129": 3.49, "N137–N143": 3.49, "N143–N129": 3.49, "N129–N165": 3.57, "N143–N165": 3.6, "N137–N165": 3.6}, "largest_move_of_a_host_atom_angstrom": {"within 5 Å": 0.33, "beyond": 0.04}, "localised_orbitals": [{"eV": 0.98, "spin": "both", "filling": 1.0, "share_on_the_near_atoms": 0.71, "largest_shares": {"N165": 0.2, "N137": 0.15, "N129": 0.14, "N143": 0.13}}, {"eV": 1.64, "spin": "both", "filling": 1.0, "share_on_the_near_atoms": 0.77, "largest_shares": {"N165": 0.44, "N137": 0.1, "N143": 0.07, "N129": 0.07}}, {"eV": 1.8, "spin": "both", "filling": 1.0, "share_on_the_near_atoms": 0.79, "largest_shares": {"N143": 0.31, "N129": 0.24, "N137": 0.13}}, {"eV": 1.89, "spin": "both", "filling": 1.0, "share_on_the_near_atoms": 0.78, "largest_shares": {"N137": 0.29, "N129": 0.22, "N143": 0.15}}], "included_correction_for_periodic_images_eV": 0.83, "near_atoms_angstrom": {"N129": [1.74, 1.01, -0.69], "N143": [-0.01, -2.02, -0.69], "N137": [-1.75, 1.01, -0.69], "N165": [0.03, 0.02, 2.28], "Ga113": [1.57, 0.91, -2.52], "Ga127": [-0.01, -1.82, -2.52], "Ga121": [-1.58, 0.91, -2.52], "Ga185": [-1.57, 0.91, 2.54], "Ga191": [0.0, -1.81, 2.54], "Ga157": [3.12, 0.01, 0.0], "Al177": [1.57, 0.91, 2.56], "Ga153": [1.58, 2.71, 0.0], "Ga147": [1.55, -2.73, -0.02], "Ga158": [-3.14, 0.01, -0.01], "Ga145": [-1.59, 2.72, -0.02], "Ga156": [-1.56, -2.73, -0.01], "N101": [0.0, 0.0, -3.24]}}, "change of HSE06's formation energy in a cell of twice the area, eV": 0.03}], "to_add_to_HSE06's_formation_energies_eV": {"with Ga from GaN that is in equilibrium with the element N": -1.12}, "charges_tried_and_not_held": {"r²SCAN": {"+4": "a hole lay in the stack's own filled states, wholly or in part"}}, "agreement_of_the_functionals": {"formation_energies_of_one_sign": "7 of 7"}, "run_times": ["r²SCAN relaxation in our DFT code, 29 runs (319 to 320 atoms): 90 to 1,370 s each on 16 vCPUs (AMD EPYC, AMD EPYC 9755, Intel Xeon, Intel Xeon 6975P-C, Intel Xeon Platinum 8259CL).", "search of the defect's forms with the learned potential PET-MAD, 2 runs (319 atoms): 375 to 476 s each on 16 vCPUs (AMD EPYC).", "r²SCAN single point with a search for lower states in our DFT code, 9 runs (319 to 320 atoms): 120 to 1,172 s each on 32 vCPUs (AMD EPYC, Intel Xeon).", "r²SCAN rough single points on the proposed forms in our DFT code, 4 runs (319 atoms): 206 to 538 s each on 16 vCPUs (AMD EPYC, Intel Xeon).", "r²SCAN relaxation in our DFT code, 21 runs (319 atoms): 138 to 984 s each on 32 vCPUs (AMD EPYC, AMD EPYC 9755, Intel Xeon).", "relaxations with a learned potential, and not DFT, 14 runs (319 atoms): 6 to 19 s each on one shared H100.", "HSE06 relaxation in our DFT code, 11 runs (319 to 320 atoms): 226 to 4,932 s each on 32 vCPUs (AMD EPYC, AMD EPYC 9755, Intel Xeon).", "HSE06 single point with a search for lower states in our DFT code (320 atoms): 52 s on one H200.", "HSE06 single point with a search for lower states in our DFT code, 18 runs (319 atoms): 54 to 344 s each on one H100.", "HISS single point with a search for lower states in our DFT code, 7 runs (319 atoms): 66 to 194 s each on one H100.", "HISS single point with a search for lower states in our DFT code (320 atoms): 78 s on one H200.", "TASK single point with a search for lower states in our DFT code, 7 runs (319 atoms): 15 to 55 s each on one H100.", "TASK single point with a search for lower states in our DFT code (320 atoms): 158 s on 32 vCPUs (AMD EPYC).", "HSE06 relaxation in our DFT code (640 atoms): 900 s on 60 vCPUs (AMD EPYC).", "HSE06 relaxation in our DFT code, 7 runs (639 atoms): 57 to 163 s each on one H100."]}